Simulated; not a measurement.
{"formula": "YFe3", "space_group": "R-3m", "property": "relaxed structure and ground state", "method": {"name": "r²SCAN+D3", "program": "dft", "in_general": "The crystal is relaxed with density functional theory in a plane-wave PAW code, using r²SCAN+D3, with spin. That is r²SCAN, a meta-GGA functional, with the D3(BJ) correction for dispersion forces. DFT starts from a learned potential's guess (PET-MAD or PET-OMat) where that lies near the starting structure, and from the starting structure too where the guess goes far. A few collinear magnetic orders are tried wherever a moment survives, and the relaxation keeps the starting symmetry unless such an order lowers it. All this is at 0 K, for perfectly ordered crystals, without zero-point energy, spin–orbit coupling or a Hubbard U. D3 adds an attraction between pairs of atoms, whose strength goes by their elements and their numbers of neighbours. It is used with Becke–Johnson damping and without its three-body term. D4 has one, but its pair terms differ too, since they depend on charges and have other fitted numbers. In the binding between layers, chains or molecules, that difference outweighed the triples in about half of 38 crystals that we compared. For some elements the pairs' strength can change abruptly with the number of neighbours, which put steps of up to 75 meV per atom in the energies of their measured crystals as we scaled the cells. Such steps turned up with Cr, Mn, Fe, Co, Ni, Ge, Mo, Tc, Ru, Pd, In, Sn, W, Re, Tl and Pb, though seldom with some of them.", "caveats": ["In our tests, without D3, r²SCAN made most magnetic metals' net moments too large, a few by over half. A weak moment can be several times too large, and even a large one may not be real.", "r²SCAN puts the magnetic metals Cr, Fe and Co too low in energy beside many of their compounds, so one that has been made can seem unstable, most of all where that element is among its competing phases. In our tests, the formation energies of CoSb, Co₂P, Zr₂Co, HfCo₂, FeGe, FeSi and Cr₃Si lay about 0.1 to 0.2 eV per atom above measured ones, but those of Pt's alloys with Cr or Fe (CrPt₃, FePt, FePt₃ and Fe₃Pt) lay about as far below."]}, "notes": ["r²SCAN puts the magnetic metals Cr, Fe and Co too low in energy beside many of their compounds, so one that has been made can seem unstable, most of all where that element is among its competing phases. In our tests, the formation energies of CoSb, Co₂P, Zr₂Co, HfCo₂, FeGe, FeSi and Cr₃Si lay about 0.1 to 0.2 eV per atom above measured ones, but those of Pt's alloys with Cr or Fe (CrPt₃, FePt, FePt₃ and Fe₃Pt) lay about as far below.", "In our tests, without D3, r²SCAN made most magnetic metals' net moments too large, a few by over half. A weak moment can be several times too large, and even a large one may not be real.", "The dispersion term of r²SCAN+D3 can change abruptly with an atom's number of neighbours. As we scaled measured crystals' cells, this put steps of up to 43 meV per atom in the energies of some with Fe. We didn't check this crystal or its elements' references for such a step. One could make its cell and energy wrong."], "values": {"volume_Å3_per_atom": 15.53, "density_g_per_cm3": 6.86, "formation_energy_eV_per_atom": 0.008, "band_gap_eV": 0.0, "magnetic_order": "ferrimagnetic", "net_spin_moment_μB_per_formula_unit": 6.42, "largest_atomic_spin_moment_μB": 2.67}, "structure": {"cell": {"a": 5.158, "c": 24.258}, "sites": [["Y", "3a", 0, 0, 0], ["Y", "6c", 0, 0, 0.1421], ["Fe", "3b", 0, 0, 0.5], ["Fe", "6c", 0, 0, 0.3326], ["Fe", "18h", 0.1655, 0.8345, 0.4137]], "relaxed_in": "r²SCAN+D3", "starting_structure": "a calculated one from the Materials Project", "before_relaxation": {"space_group": "R-3m", "cell": {"a": 5.147, "c": 24.315}, "sites": [["Y", "3a", 0, 0, 0], ["Y", "6c", 0, 0, 0.142], ["Fe", "3b", 0, 0, 0.5], ["Fe", "6c", 0, 0, 0.3326], ["Fe", "18h", 0.166, 0.834, 0.4143]]}}, "notes_on_the_results": {"notes": ["Relaxed YFe₃: space group R-3m, 12 atoms in the primitive cell, 15.53 Å³ per atom, 6.86 g/cm³", "Neighbours: Y1 has 18 Fe (6 at 2.98 and 12 at 3.23 Å) and 2 Y at 3.45 Å. Y2 has 12 Fe (6 at 2.98, 3 at 3.04 and 3 at 3.08 Å) and 4 Y (3 at 3.21 and 1 at 3.45 Å). Fe1 has 6 Fe at 2.56 Å and 6 Y at 3.04 Å [icosahedron]. Fe2 has 9 Fe (3 at 2.44, 3 at 2.46 and 3 at 2.98 Å) and 3 Y at 2.98 Å. Fe3 has 7 Fe at 2.44 to 2.60 Å and 5 Y (2 at 2.98, 1 at 3.08 and 2 at 3.23 Å) [icosahedron].", "Formation energy: 0.008 eV per atom, from hcp Y (space group P6_3/mmc, ferromagnetic in r²SCAN+D3, unlike the real metal; the moments lower it by about 40 meV per atom) and ferromagnetic bcc Fe (space group Im-3m).", "Magnetism: ferrimagnetic, with a net moment of 6.42 μB per formula unit (μ₀M = 1.205 T). The moments within atomic spheres, whose radii are about 0.4 of each atom's shortest bond and so grow with it, are Y1 −0.40, Y2 −0.52, Fe1 2.53, Fe2 2.67, Fe3 2.65 μB.", "This is the lowest state found from 15 collinear starts. On the structure relaxed from parallel spins, rougher runs with fewer k-points give the states these energies in meV per Fe, by the share of pairs that are opposed: parallel on Fe1, Fe2 and Fe3 with Y2 opposed, 0; none of Fe2–Fe3 at 2.44 Å, none at 2.46 Å and all of Fe1–Fe3 at 2.56 Å, +95; none of Fe2–Fe3 at 2.44 Å, all at 2.46 Å and none of Fe1–Fe3 at 2.56 Å, +117; all of Fe2–Fe3 at 2.44 Å, none at 2.46 Å and none of Fe1–Fe3 at 2.56 Å, +122. The list leaves out further states, from +163 up.", "Band gap (r²SCAN+D3): none, so it is a metal. The density of states at the Fermi level, averaged over about 0.1 eV, is 0.59 per eV per atom. Its spin polarisation is 43%, in favour of the minority spin."]}, "run_times": {"this_calculation": ["r²SCAN+D3 single point, 2 runs (12 atoms, spin-polarised): 18 s (64 k-points) and 29 s (196 k-points, light settings) on 4 vCPUs (AMD EPYC).", "r²SCAN+D3 relaxation, 5 runs (spin-polarised): from 18 s to 27 s (both of those: 12 atoms, 500 k-points, 4 steps) on 16 vCPUs, summing to 1.8 min.", "r²SCAN+D3 single point, 8 runs (12 atoms, 196 k-points, light settings): from 10 s to 29 s (spin-polarised) on 4 vCPUs (AMD EPYC), summing to 2.8 min.", "r²SCAN+D3 single point, 9 runs (spin-polarised): from 8 s (24 atoms, 98 k-points, light settings) to 26 s (12 atoms, 500 k-points) on 16 vCPUs, summing to 2.2 min.", "r²SCAN+D3 relaxation (12 atoms, 196 k-points, spin-polarised, 3 steps): 23 s on 16 vCPUs (AMD EPYC).", "r²SCAN+D3 single point with band energies (12 atoms, 500 k-points, bands at 150 k-points, spin-polarised): 23 s on 16 vCPUs (AMD EPYC).", "s-dftd3, D3 dispersion energies at several volumes (12 atoms): 1 s on 4 vCPUs (Intel Xeon).", "Together these used 91 vCPU-minutes."]}}